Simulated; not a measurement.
{"formula": "SrCaHfTiO6", "space_group": "F-43m", "property": "refractive index and optical absorption", "method": {"name": "r²SCAN by independent particles, moved to HSE06's gap, without excitons, local fields, phonons or spin–orbit coupling", "program": "dft", "known_error": "In our tests on 54 crystals with direct gaps over 1.2 eV, it missed the refractive index measured below the gap by 3% on average, while Abbe numbers were about a quarter too high, and absorption near the edge was often only half the measured."}, "notes": ["The onsets share the error of HSE06's gap. In our tests on 35 oxides of early transition metals to which it gave over 4 eV, HSE06's gap was always wider than the measured one, mostly an edge of absorption, by 1.0 eV on average.", "The remaining notes are on the crystal's structure and ground state.", "In a wide-gap oxide of Ti, V, Nb, Ta, Mo or W, the gap in r²SCAN is typically 0 to 15% below the measured edge of absorption, by our tests."], "values": {"refractive_index_at_long_wavelengths": 2.07, "electronic_permittivity": 4.29, "refractive_index_at_589_nm": 2.12, "abbe_number": 28, "onset_of_direct_absorption_at_1_per_μm_eV": 4.49, "onset_above_band_gap_eV": 0.35, "onset_of_direct_absorption_at_10_per_μm_eV": 4.8, "direct_absorption_at_589_nm_per_μm": 0, "efficiency_of_an_ideal_solar_cell_0.5_μm_thick_by_direct_absorption_percent": 0.0}, "structure": {"cell": {"a": 7.976}, "sites": [["Sr", "4a", 0, 0, 0], ["Ca", "4b", 0.5, 0.5, 0.5], ["Hf", "4c", 0.25, 0.25, 0.25], ["Ti", "4d", 0.75, 0.75, 0.75], ["O", "24g", 0.5066, 0.25, 0.25]], "relaxed_in": "r²SCAN", "starting_structure": "a calculated one from the Alexandria database"}, "ground_state": {"method": "r²SCAN", "program": "dft", "energy_above_hull_meV_per_atom": 79, "magnetic_order": "none"}, "notes_on_the_results": {"notes": ["Every transition is moved up by 1.11 eV, which makes the least direct gap 4.14 eV, as in HSE06. That is also its band gap.", "The transition across r²SCAN's least direct gap, at Γ, is forbidden or nearly so: its Kane energy 2|p|²/m is under 0.01 eV. The first transition at that point whose mean Kane energy is 1 eV or more lies 0.34 eV higher.", "Direct absorption that is under 1 per μm, but can still matter in a thick piece, begins at the least direct gap of 4.14 eV.", "Up to 11 eV, the mean ε₂, smoothed by 0.1 eV, has peaks of 5.9 at 5.9 eV, 8.3 at 8.5 eV and 4.5 at 10.0 eV."]}, "run_times": {"this_property": ["HSE06 single point (10 atoms, 4×4×4 k-mesh): 10 s on 16 vCPUs (AMD EPYC).", "r²SCAN single point with independent-particle optics, 2 runs (10 atoms, 5×5×5 k-mesh): 9 s (1 k-point for the optics, 36 empty bands) and 54 s (49 empty bands, k·p interpolation between the k-points) on 4 vCPUs (AMD EPYC).", "Together these used 6.9 vCPU-minutes."]}}